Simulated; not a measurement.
{"series": "Guests making the same hops into vacancies of amorphous Ta₂N, in which only the guest changes", "guest": "Ti", "host": "amorphous Ta₂N", "what": "One Ti atom on a site of Ta, hopping into a vacancy of that site's element beside it. A real glass needn't diffuse by vacancies, which can close up, above all when it's warm.", "method": "Plane-wave PAW DFT in our DFT code, in neutral cells at the host's own lattice, with a Gaussian smearing of 0.1 eV and no vibrational terms. r²SCAN relaxed the atoms to about 0.025 eV/Å, and ran climbing-image elastic bands to 0.06, at the one k-point (¼, ¼, ¼) and without the program's default test that a top has only one unstable direction. Its energies are single points with a search for lower electronic states, on a shifted 2×2×2 mesh, with a smooth cutoff centred on 510 eV, and are extrapolated to no smearing. PBEsol and RPBE have the same structures, scaled to the host's volume in that functional, with no relaxation or search of their own, so a very low barrier can come out negative. They start from r²SCAN's state, or for a foreign guest from V to Ni afresh, with a moment on it.", "search": "The learned potential PET-MAD-S 1.6 tried 24 random vacancies, each with up to three of its nearest like atoms. 23 stayed open at both ends of a hop with a barrier, and each took its easiest such hop. r²SCAN ran 12 of them for the host's own atom, and these are among those that it confirmed. So they aren't a fair sample of all its sites, and probably favour that atom over a guest. A guest starts from that atom's band. The potential also relaxed three bowed paths for it, and r²SCAN ran the lowest that went another way, if that was about as low. Other neighbours' hops, and the vacancy's way back round the guest, weren't tried.", "definitions": "The substitution energy is that of exchanging a host atom for the guest, with both elements as reservoirs. It and the binding count from any lower state to which the host relaxed once its atom was put back (host_settled_by_eV). A vacancy's formation energy is against its own element too. The binding is positive where the guest makes the vacancy cheaper to form. The barrier is the path's top over its start. The activation over the host's own atom is the guest's barrier, less that atom's on the same hop and less the binding. An element's reference is its crystal, relaxed in each functional: hexagonal close-packed Ti; body-centred cubic Ta. A rate is (kT/h) exp(−barrier/kT), with that prefactor assumed, for a guest that is already at the start. It ignores the hop back, and so is no rate of diffusion. Neighbours lie within 0.45 Å of the sum of the two covalent radii. Charges and volumes are Bader's, and are null where the program warned of unstable basins at or beside the guest, and for Be, whose charges proved erratic. Moments are Hirshfeld's, and in a host that is otherwise no magnet a small one on the cell alone may be an artefact. atoms_near lists those within 3.6 Å of the guest, by their x, y and z from it in Å. band is at the one k-point, and gives each image's distance of the guest from its start in Å, and its energy in eV. Of the other bands, an unfinished one was usually stopped as too high, so its top is no saddle, and one to no well ends under 0.05 eV below its top. band's_warnings are the program's own codes. estimated_change_at_a_relaxed_volume_eV comes from the pressures and the bulk modulus, and isn't included in any value.", "lab_check": "This sort of host hasn't been checked. In metallic glasses, changes between guests in the main method's mean activation over the host's own atom missed those in measured activation energies of diffusion by 105% of their size.", "known_errors": "Sites differ, and one guest's barriers in one host scatter by a median 60% of their mean. A missed path leaves a barrier too high. Twice as many bowed paths from another seed moved 48 barriers by a mean of 0.000 eV (0.0% of their mean size). Going from the one k-point to the mesh moved 1309 barriers of voids and vacancies by a mean of 0.05 eV (5% of their mean size), and a 3×3×3 mesh then moved 16 voids' barriers by a mean of 0.02 eV (1% of their mean size). VASP's r²SCAN, on the same structures, differed from 23 barriers by a mean of 0.005 eV (0.5% of their mean size). The test of a top's order left 13 voids' barriers unchanged, 12 of them in metallic glasses. Three more, in trial cells of nitrides, gave no comparison, as the repeat found a lower start. No larger cell was tried.", "the_host": {"cells": "3 periodic cells with no surface, chosen from four or five for a low energy and no strong Bragg peak, though so small a cell can be partly ordered or demixed. Learned potentials quenched them from the melt (NEP89, under 1 GPa, at about 600 K/ps; PET-MAD-S 1.6 at about 3000 K/ps), with springs to keep hot anions from pairing. The learned PET-MAD-S 1.6 annealed each briefly and kept whichever of 460 or more local disturbances, swaps of unlike atoms among them, lowered it, and r²SCAN relaxed it to about zero stress. Such a glass can still settle further, and a deposited film can be more porous, less pure or crystalline.", "atoms_in_a_cell": {"N": 36, "Ta": 72}, "in_r²SCAN_without_spin": {"density_g_cm3": 14.87, "one_cell's_rough_bulk_modulus_GPa": 240, "states_at_the_Fermi_level_per_eV_and_atom": 0.42, "mean_Bader_charges_e": {"N": -1.76, "Ta": 0.88}}}, "over_the_hops": {"on_Ta_sites": {"substitution_energy_eV": {"count": 4, "mean": {"r²SCAN": -0.99, "PBEsol": -0.94, "RPBE": -0.9}, "r²SCAN's_range": [-1.32, -0.72], "r²SCAN's_standard_error": 0.15, "methods'_agreement_beyond_0.05_eV": {"on_each_member's_sign": {"agree": 4, "disagree": 0}, "on_each_pair's_order": {"agree": 5, "disagree": 0, "too_close_to_tell": 1}}}, "binding_to_the_vacancy_eV": {"count": 4, "mean": {"r²SCAN": 0.16, "PBEsol": 0.15, "RPBE": 0.16}, "r²SCAN's_range": [-0.09, 0.67], "r²SCAN's_standard_error": 0.17, "methods'_agreement_beyond_0.05_eV": {"on_each_member's_sign": {"agree": 3, "disagree": 0, "too_close_to_tell": 1}, "on_each_pair's_order": {"agree": 6, "disagree": 0}}}, "barrier_eV": {"count": 4, "mean": {"r²SCAN": 0.74, "PBEsol": 0.76, "RPBE": 0.68}, "r²SCAN's_range": [0.48, 1.16], "r²SCAN's_standard_error": 0.15, "methods'_agreement_beyond_0.05_eV": {"on_each_member's_sign": {"agree": 4, "disagree": 0}, "on_each_pair's_order": {"agree": 5, "disagree": 0, "too_close_to_tell": 1}}}, "activation_over_the_host's_own_atom_eV": {"count": 4, "mean": {"r²SCAN": -0.1, "PBEsol": -0.07, "RPBE": -0.15}, "r²SCAN's_range": [-0.39, 0.25], "r²SCAN's_standard_error": 0.16, "methods'_agreement_beyond_0.05_eV": {"on_each_member's_sign": {"agree": 3, "disagree": 0, "too_close_to_tell": 1}, "on_each_pair's_order": {"agree": 4, "disagree": 0, "too_close_to_tell": 2}}}}}, "hops": [{"hop": 1, "cell": 1, "between_sites_of": "Ta", "barrier_eV": {"r²SCAN": 0.57, "PBEsol": 0.67, "RPBE": 0.59}, "end_over_start_eV": {"r²SCAN": -0.81, "PBEsol": -0.57, "RPBE": -0.73}, "substitution_energy_eV": {"r²SCAN": -0.77, "PBEsol": -0.78, "RPBE": -0.7}, "binding_to_the_vacancy_eV": {"r²SCAN": 0.67, "PBEsol": 0.58, "RPBE": 0.63}, "activation_over_the_host's_own_atom_eV": {"r²SCAN": -0.39, "PBEsol": -0.38, "RPBE": -0.39}, "barrier_of_the_host's_own_atom_eV": {"r²SCAN": 0.29, "PBEsol": 0.47, "RPBE": 0.35}, "vacancy's_formation_energy_with_no_guest_eV": {"r²SCAN": 2.66, "PBEsol": 2.77, "RPBE": 2.37}, "log10_of_the_hop's_rate_per_s": {"100 °C": {"r²SCAN": 5.2, "PBEsol": 3.9, "RPBE": 4.9, "spread": 1.3}, "400 °C": {"r²SCAN": 8.9, "PBEsol": 8.2, "RPBE": 8.7, "spread": 0.7}}, "in_r²SCAN": {"with_no_vacancy": {"distance_from_the_site_Å": 0.1, "neighbours": {"N": {"count": 4, "shortest_Å": 1.99, "mean_Å": 2.2}, "Ta": {"count": 10, "shortest_Å": 2.74, "mean_Å": 3.06}}, "charge_e": 1.37, "volume_Å³": 10.2, "moment_μB": 0.0}, "at_the_start": {"neighbours": {"N": {"count": 4, "shortest_Å": 1.97, "mean_Å": 2.09}, "Ta": {"count": 9, "shortest_Å": 2.66, "mean_Å": 3.06}}, "charge_e": 1.49, "volume_Å³": 10.3, "moment_μB": 0.0}, "at_the_top": {"neighbours": {"N": {"count": 4, "shortest_Å": 1.98, "mean_Å": 2.29}, "Ta": {"count": 9, "shortest_Å": 2.83, "mean_Å": 3.13}}, "charge_e": 1.36, "volume_Å³": 11.7, "moment_μB": 0.5, "cell's_moment_μB": 0.6, "moment's_size_in_each_method_μB": {"r²SCAN": 0.5, "PBEsol": 0.0, "RPBE": 0.0}, "atoms_near": "N 0.61 0.38 -1.85; N -0.06 -1.71 1.32; N -0.20 0.86 2.22; N -1.82 -0.43 -1.87; Ta 1.36 -0.60 2.40; Ta -1.26 1.61 -1.96; Ta -1.84 -0.30 2.19; Ta 1.28 -2.68 0.13; Ta 2.51 -0.78 -1.75; Ta 2.96 1.20 0.41; N 1.61 2.69 1.03; Ta -0.31 -1.20 -3.10; Ta -3.13 -1.05 -0.50; N -3.18 0.56 0.88; N 1.17 -2.38 -2.10"}, "moving_most_across_the_top": "the guest", "at_the_end": {"neighbours": {"N": {"count": 2, "shortest_Å": 2.02, "mean_Å": 2.04}, "Ta": {"count": 9, "shortest_Å": 2.58, "mean_Å": 3.03}}, "charge_e": 1.25, "volume_Å³": 11.3, "moment_μB": 0.0}, "jump_Å": 3.97, "neighbours_left_behind": 11, "other_atoms_that_moved_over_1_Å": [], "band": [[0.0, 0.0], [0.6, 0.38], [1.2, 0.58], [1.9, 0.1], [2.4, -0.42], [2.2, -0.33], [2.4, -0.41], [2.6, -0.27], [3.0, -0.3], [3.5, -0.62], [4.0, -0.81]], "moved_with_spin": false, "rise_in_the_cell's_pressure_from_start_to_top_GPa": -0.04, "estimated_change_at_a_relaxed_volume_eV": {"barrier": 0.0}}}, {"hop": 2, "cell": 1, "between_sites_of": "Ta", "barrier_eV": {"r²SCAN": 1.16, "PBEsol": 1.08, "RPBE": 1.08}, "end_over_start_eV": {"r²SCAN": -0.12, "PBEsol": -0.18, "RPBE": -0.17}, "substitution_energy_eV": {"r²SCAN": -1.13, "PBEsol": -1.07, "RPBE": -1.06}, "binding_to_the_vacancy_eV": {"r²SCAN": -0.09, "PBEsol": -0.09, "RPBE": -0.1}, "activation_over_the_host's_own_atom_eV": {"r²SCAN": 0.09, "PBEsol": 0.09, "RPBE": 0.03}, "barrier_of_the_host's_own_atom_eV": {"r²SCAN": 1.17, "PBEsol": 1.09, "RPBE": 1.15}, "vacancy's_formation_energy_with_no_guest_eV": {"PBEsol": 1.79, "RPBE": 1.34}, "log10_of_the_hop's_rate_per_s": {"100 °C": {"r²SCAN": -2.8, "PBEsol": -1.8, "RPBE": -1.7, "spread": 1.1}, "400 °C": {"r²SCAN": 4.4, "PBEsol": 5.0, "RPBE": 5.1, "spread": 0.7}}, "in_r²SCAN": {"with_no_vacancy": {"distance_from_the_site_Å": 0.1, "neighbours": {"N": {"count": 4, "shortest_Å": 1.97, "mean_Å": 2.09}, "Ta": {"count": 12, "shortest_Å": 2.73, "mean_Å": 3.14}}, "charge_e": 1.59, "volume_Å³": 9.0, "moment_μB": 0.0}, "at_the_start": {"neighbours": {"N": {"count": 4, "shortest_Å": 1.94, "mean_Å": 2.07}, "Ta": {"count": 11, "shortest_Å": 2.75, "mean_Å": 3.15}}, "charge_e": 1.59, "volume_Å³": 9.5, "moment_μB": 0.0, "atoms_near": "N 1.93 0.06 -0.18; N -1.40 1.41 -0.15; N -1.47 -1.40 -0.64; N -0.62 -0.17 2.13; Ta -1.44 -1.91 1.35; Ta -0.50 1.80 -2.14; Ta 2.14 1.88 -1.04; Ta 2.37 -1.84 -0.61; Ta -0.26 3.10 0.37; Ta -2.28 1.19 1.81; Ta -1.81 -0.61 -2.51; Ta -0.11 -2.93 -1.24; Ta 2.78 0.46 1.59; Ta 0.27 1.66 2.98"}, "at_the_top": {"neighbours": {"N": {"count": 4, "shortest_Å": 1.98, "mean_Å": 2.19}, "Ta": {"count": 7, "shortest_Å": 2.56, "mean_Å": 2.93}}, "charge_e": 1.41, "volume_Å³": 10.0, "moment_μB": 0.0, "atoms_near": "N 1.79 0.35 0.77; N -1.67 -1.18 0.20; N -1.42 1.56 0.90; N -0.34 -1.26 -2.06; Ta -0.63 2.21 -1.12; Ta -2.23 -0.06 -1.56; Ta -0.24 -2.78 -0.37; Ta 2.32 -1.58 0.49; Ta -1.37 -1.42 2.23; Ta 2.04 2.19 -0.02; N 2.76 -1.13 -1.52; N -0.68 0.14 3.33"}, "moving_most_across_the_top": "the guest", "at_the_end": {"neighbours": {"N": {"count": 3, "shortest_Å": 1.98, "mean_Å": 2.05}, "Ta": {"count": 9, "shortest_Å": 2.67, "mean_Å": 3.0}}, "charge_e": 1.42, "volume_Å³": 9.9, "moment_μB": 0.0}, "jump_Å": 2.57, "neighbours_left_behind": 9, "other_atoms_that_moved_over_1_Å": [], "band": [[0.0, 0.0], [0.0, 0.13], [0.5, 0.73], [1.1, 1.24], [1.6, 0.91], [2.1, 0.54], [2.5, 0.18], [2.6, 0.04], [2.6, -0.06]], "moved_with_spin": false, "rise_in_the_cell's_pressure_from_start_to_top_GPa": -0.64, "estimated_change_at_a_relaxed_volume_eV": {"barrier": -0.03}}}, {"hop": 3, "cell": 2, "between_sites_of": "Ta", "barrier_eV": {"r²SCAN": 0.48, "PBEsol": 0.36, "RPBE": 0.5}, "end_over_start_eV": {"r²SCAN": -0.29, "PBEsol": -0.38, "RPBE": -0.12}, "substitution_energy_eV": {"r²SCAN": -0.72, "PBEsol": -0.68, "RPBE": -0.64}, "binding_to_the_vacancy_eV": {"r²SCAN": 0.09, "PBEsol": 0.13, "RPBE": 0.09}, "activation_over_the_host's_own_atom_eV": {"r²SCAN": -0.33, "PBEsol": -0.35, "RPBE": -0.3}, "barrier_of_the_host's_own_atom_eV": {"r²SCAN": 0.72, "PBEsol": 0.58, "RPBE": 0.71}, "vacancy's_formation_energy_with_no_guest_eV": {"r²SCAN": 1.71, "PBEsol": 1.98, "RPBE": 1.4}, "log10_of_the_hop's_rate_per_s": {"100 °C": {"r²SCAN": 6.4, "PBEsol": 8.0, "RPBE": 6.1, "spread": 1.9}, "400 °C": {"r²SCAN": 9.6, "PBEsol": 10.5, "RPBE": 9.4, "spread": 1.1}}, "in_r²SCAN": {"with_no_vacancy": {"distance_from_the_site_Å": 0.0, "neighbours": {"N": {"count": 3, "shortest_Å": 2.09, "mean_Å": 2.3}, "Ta": {"count": 9, "shortest_Å": 2.69, "mean_Å": 2.91}}, "charge_e": 1.05, "volume_Å³": 11.3, "moment_μB": 0.0}, "at_the_start": {"neighbours": {"N": {"count": 2, "shortest_Å": 2.09, "mean_Å": 2.15}, "Ta": {"count": 9, "shortest_Å": 2.91, "mean_Å": 3.13}}, "charge_e": 1.17, "volume_Å³": 13.6, "moment_μB": 0.4, "cell's_moment_μB": 0.5, "moment's_size_in_each_method_μB": {"r²SCAN": 0.4, "PBEsol": 0.0, "RPBE": 0.0}, "atoms_near": "N 1.18 -1.22 -1.22; N -0.69 1.90 0.91; Ta -0.46 2.47 -1.47; Ta -0.46 -1.35 2.56; Ta -2.34 -1.79 0.21; Ta 1.05 -2.90 0.04; Ta -2.82 0.99 0.84; N -1.84 -1.75 -1.79; Ta 2.69 0.21 -1.58; Ta -2.55 0.22 -2.05; Ta 0.04 -1.05 -3.15; N -2.47 2.04 -1.00; Ta 0.98 2.93 1.65; N 0.25 0.41 3.48"}, "at_the_top": {"neighbours": {"N": {"count": 2, "shortest_Å": 2.0, "mean_Å": 2.14}, "Ta": {"count": 9, "shortest_Å": 2.66, "mean_Å": 3.17}}, "charge_e": 1.25, "volume_Å³": 13.4, "moment_μB": 0.7, "cell's_moment_μB": 1.0, "moment's_size_in_each_method_μB": {"r²SCAN": 0.7, "PBEsol": 0.0, "RPBE": 0.0}, "atoms_near": "N -1.03 1.71 -0.05; N -0.06 0.01 2.28; Ta -0.80 -1.93 1.64; Ta 0.62 2.91 0.59; Ta -1.65 1.57 2.04; Ta -3.14 0.62 -0.19; Ta -0.71 2.00 -2.43; Ta 2.10 -0.22 -2.48; N 0.84 -1.93 -2.50; Ta 0.99 -3.02 -0.81; N 2.56 2.10 0.11; Ta 1.88 -0.91 2.58; Ta -2.61 -2.14 -0.77"}, "moving_most_across_the_top": "the guest", "at_the_end": {"neighbours": {"N": {"count": 3, "shortest_Å": 2.16, "mean_Å": 2.21}, "Ta": {"count": 11, "shortest_Å": 2.58, "mean_Å": 3.2}}, "charge_e": 1.34, "volume_Å³": 12.0, "moment_μB": 0.0}, "jump_Å": 1.98, "neighbours_left_behind": 6, "other_atoms_that_moved_over_1_Å": [], "band": [[0.0, 0.0], [0.1, 0.06], [0.1, 0.14], [0.4, 0.28], [0.7, 0.53], [1.1, 0.7], [1.6, 0.34], [2.0, 0.06]], "moved_with_spin": false, "rise_in_the_cell's_pressure_from_start_to_top_GPa": -0.85, "estimated_change_at_a_relaxed_volume_eV": {"barrier": -0.02}}}, {"hop": 4, "cell": 3, "between_sites_of": "Ta", "barrier_eV": {"r²SCAN": 0.73, "PBEsol": 0.95, "RPBE": 0.56}, "end_over_start_eV": {"r²SCAN": -0.38, "PBEsol": -0.04, "RPBE": -0.51}, "substitution_energy_eV": {"r²SCAN": -1.32, "PBEsol": -1.24, "RPBE": -1.2}, "binding_to_the_vacancy_eV": {"r²SCAN": -0.02, "PBEsol": -0.01, "RPBE": 0.01}, "activation_over_the_host's_own_atom_eV": {"r²SCAN": 0.25, "PBEsol": 0.36, "RPBE": 0.07}, "barrier_of_the_host's_own_atom_eV": {"r²SCAN": 0.5, "PBEsol": 0.61, "RPBE": 0.48}, "vacancy's_formation_energy_with_no_guest_eV": {"PBEsol": 2.78, "RPBE": 2.59}, "log10_of_the_hop's_rate_per_s": {"100 °C": {"r²SCAN": 3.0, "PBEsol": 0.0, "RPBE": 5.3, "spread": 5.3}, "400 °C": {"r²SCAN": 7.7, "PBEsol": 6.0, "RPBE": 8.9, "spread": 2.9}}, "in_r²SCAN": {"with_no_vacancy": {"distance_from_the_site_Å": 0.0, "neighbours": {"N": {"count": 5, "shortest_Å": 2.12, "mean_Å": 2.14}, "Ta": {"count": 9, "shortest_Å": 2.74, "mean_Å": 3.05}}, "charge_e": 1.62, "volume_Å³": 8.9, "moment_μB": 0.0}, "at_the_start": {"neighbours": {"N": {"count": 5, "shortest_Å": 2.05, "mean_Å": 2.14}, "Ta": {"count": 9, "shortest_Å": 2.84, "mean_Å": 3.18}}, "charge_e": 1.72, "volume_Å³": 9.5, "moment_μB": 0.0, "atoms_near": "N -0.73 -1.79 0.66; N -1.66 1.18 0.54; N -0.68 -0.65 -1.93; N 2.10 -0.33 -0.43; N 1.02 1.99 0.28; Ta 2.44 0.82 1.20; Ta 1.57 -1.29 -2.10; Ta -2.18 1.16 -1.59; Ta -2.69 -0.73 1.13; Ta -0.73 -2.68 -1.24; Ta -0.60 3.08 -0.26; Ta -0.03 0.61 -3.50; Ta -1.40 2.05 2.59"}, "at_the_top": {"neighbours": {"N": {"count": 3, "shortest_Å": 2.04, "mean_Å": 2.29}, "Ta": {"count": 7, "shortest_Å": 2.71, "mean_Å": 3.07}}, "charge_e": 1.33, "volume_Å³": 12.0, "moment_μB": 0.0, "atoms_near": "N -0.66 -1.77 -0.79; N -1.61 1.26 -0.85; N 1.06 2.11 -1.09; Ta 2.54 0.91 -0.29; Ta -2.67 -0.62 -0.35; Ta -1.43 2.22 1.17; N 2.20 -0.17 -1.95; Ta 1.28 1.23 2.51; Ta 2.36 -1.30 1.78; Ta 1.01 -3.10 -0.20; Ta -0.57 3.14 -1.64"}, "moving_most_across_the_top": "the guest", "at_the_end": {"neighbours": {"N": {"count": 1, "shortest_Å": 2.05, "mean_Å": 2.05}, "Ta": {"count": 10, "shortest_Å": 2.79, "mean_Å": 2.99}}, "charge_e": 1.16, "volume_Å³": 11.9, "moment_μB": 0.0}, "jump_Å": 2.66, "neighbours_left_behind": 9, "other_atoms_that_moved_over_1_Å": [], "band": [[0.0, 0.0], [0.4, 0.38], [0.9, 0.63], [1.4, 0.74], [1.9, 0.58], [2.4, 0.03], [2.7, -0.23]], "moved_with_spin": false, "rise_in_the_cell's_pressure_from_start_to_top_GPa": 0.6, "estimated_change_at_a_relaxed_volume_eV": {"barrier": 0.02}}}], "run_times": ["r²SCAN relaxations and elastic bands in our DFT code, for a hop into a vacancy, 4 runs (107 atoms): 40 to 65 s each on one H200.", "searches for lower electronic states, and single points in r²SCAN, PBEsol and RPBE, in our DFT code, 10 runs (107 to 108 atoms): 59 to 171 s each on one H200.", "a search for paths on the learned potential PET-MAD-S 1.6, 4 runs (107 atoms): 504 to 770 s each on 4 vCPUs (AMD EPYC).", "r²SCAN relaxations and elastic bands in our DFT code, for a hop into a vacancy, 4 runs (107 atoms): 823 to 1,347 s each on 16 vCPUs (AMD EPYC).", "r²SCAN relaxations in our DFT code, of a guest on the host's site, 4 runs (108 atoms): 202 to 312 s each on 8 vCPUs (AMD EPYC).", "searches for lower electronic states, and single points in r²SCAN, PBEsol and RPBE, in our DFT code, 4 runs (108 atoms): 1,878 to 2,736 s each on 16 vCPUs (AMD EPYC).", "r²SCAN relaxation of an element's crystal in our DFT code, 2 runs (1 to 2 atoms): 11 to 12 s each on 8 vCPUs (AMD EPYC).", "PBEsol relaxation of an element's crystal in our DFT code, 2 runs (1 to 2 atoms): 8 s each on 8 vCPUs (AMD EPYC).", "RPBE relaxation of an element's crystal in our DFT code, 2 runs (1 to 2 atoms): 8 to 9 s each on 8 vCPUs (AMD EPYC).", "searches for lower electronic states, and single points in r²SCAN, PBEsol and RPBE, in our DFT code (108 atoms): 56 s on one H100."]}